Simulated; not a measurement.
{"formula": "Ni2TaAl", "space_group": "Fm-3m", "property": "relaxed structure and ground state", "method": {"name": "LAK", "program": "VASP 6.6.1", "in_general": "The crystal is relaxed with density functional theory in VASP, a plane-wave PAW code, using LAK, a meta-GGA functional, with spin. DFT starts from a learned potential's guess (PET-MAD or PET-OMat) where that lies near the starting structure, and from the starting structure too where the guess goes far. A few collinear magnetic orders are tried wherever a moment survives, and the relaxation keeps the starting symmetry unless such an order lowers it. All this is at 0 K, for perfectly ordered crystals, without zero-point energy, spin–orbit coupling, a Hubbard U or long-range dispersion forces. VASP gives the energies, forces and stresses, and our own optimiser moves the atoms and the cell, with the stress corrected for the finite cutoff."}, "structure": {"cell": {"a": 6}, "sites": [["Ni", "8c", 0.25, 0.25, 0.25], ["Ta", "4a", 0, 0, 0], ["Al", "4b", 0.5, 0.5, 0.5]], "relaxed_in": "LAK", "starting_structure": "a calculated one from the Materials Project", "before_relaxation": {"space_group": "Fm-3m", "cell": {"a": 5.935}, "sites": [["Ni", "8c", 0.25, 0.25, 0.25], ["Ta", "4a", 0, 0, 0], ["Al", "4b", 0.5, 0.5, 0.5]]}}, "values": {"volume_Å3_per_atom": 13.5, "density_g_per_cm3": 10.0, "formation_energy_eV_per_atom": -0.407, "band_gap_eV": 0.0, "magnetic_order": "none"}, "notes_on_the_results": {"notes": ["Relaxed Ni₂TaAl: space group Fm-3m, 4 atoms in the primitive cell, 13.50 Å³ per atom, 10.00 g/cm³", "Neighbours: Ni has 4 Ta at 2.60 Å, 4 Al at 2.60 Å and 6 Ni at 3.00 Å. Ta has 8 Ni at 2.60 Å and 6 Al at 3.00 Å. Al has 8 Ni at 2.60 Å and 6 Ta at 3.00 Å.", "Formation energy: −0.407 eV per atom, from ferromagnetic fcc Ni (space group Fm-3m), bcc Ta (space group Im-3m) and fcc Al (space group Fm-3m).", "Magnetism: no moments. No lower state came from starting with parallel spins.", "Band gap (LAK): none, so it is a metal. The density of states at the Fermi level, averaged over about 0.1 eV, is 0.52 per eV per atom."]}, "run_times": {"this_calculation": ["VASP, LAK single point, 3 runs (4 atoms, light settings): from 55 s (432 k-points) to 85 s (432 k-points, spin-polarised) on 4 vCPUs (AMD EPYC), summing to 3.4 min.", "The learned potential PET-OMat, finite-difference Hessian to precondition DFT's relaxation, 2 runs (4 atoms): 9 s each on 4 vCPUs (Intel Xeon).", "VASP, LAK relaxation, 2 runs (4 atoms, 3 steps): 2.4 min (7×7×7 k-mesh) and 4.0 min (2,000 k-points) on 4 vCPUs (AMD EPYC).", "VASP, LAK single point with band energies (4 atoms, 9×9×9 k-mesh, bands at 83 k-points): 3.9 min on 4 vCPUs (AMD EPYC).", "Together these used 56 vCPU-minutes."]}}